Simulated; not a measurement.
{"formula": "ScTi2Ni2", "space_group": "P4/mbm", "property": "Bader charges", "method": {"name": "r²SCAN, with Bader's analysis of the density", "program": "our DFT code", "known_error": "In our tests on over 100 crystals, our DFT code's and VASP's mean charges of an element differed by 0.01 e in the median, and by about 0.3 e at most, in perchlorates, where our DFT code's match a calculation with all the electrons."}, "notes": ["A Bader charge is not an oxidation state: in a salt it's usually smaller, and in an alloy it also counts how the atoms share the space.", "Our own script averages the atoms' charges, and gives any maximum of the density on a bond between two like atoms of a non-metal or metalloid to those atoms.", "Electrons between the atoms, as in an electride, count as an atom's unless the density has a maximum there."], "caution": "The crystal's structure or ground state is in some doubt; see the notes after the results.", "values": {"mean_charges_e": {"Sc": 1.2, "Ti": 1.13, "Ni": -1.73}, "mean_basin_volumes_Å3": {"Sc": 12.7, "Ti": 11.8, "Ni": 19.9}}, "structure": {"cell": {"a": 7.13, "c": 2.996}, "sites": [["Sc", "2a", 0, 0, 0], ["Ti", "4h", 0.1615, 0.6615, 0.5], ["Ni", "4g", 0.3733, 0.8733, 0]], "relaxed_in": "r²SCAN", "starting_structure": "a calculated one from the Alexandria database"}, "ground_state": {"method": "r²SCAN", "program": "our DFT code", "energy_above_hull_meV_per_atom": 105, "magnetic_order": "ferromagnetic", "kind_of_order_is_decided_in_this_method": false}, "notes_on_the_results": {"notes": ["The remaining notes are on the crystal's structure and ground state.", "The magnetic order is undecided, since the lowest states are too close to rank with confidence. DFT often gives a metal weak moments that the real one lacks, so this one's may not be real."]}, "run_times": {"this_property": ["Our DFT code, r²SCAN single point with Bader charges (10 atoms, 576 k-points, spin-polarised): 2.8 min on 4 vCPUs (Intel Xeon)."]}}